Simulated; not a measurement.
{"formula": "Cs2KVI6", "space_group": "C2/m", "property": "magnetic ground state among collinear orders", "method": {"name": "r²SCAN+U+rVV10 (U = 1 eV on V)", "program": "dft", "known_error": "On oxides and halides with a U in our tests, it told rightly whether a magnet has a net moment or is an antiferromagnet in 158 of 184, missed measured ordered moments by 0.3 μB on average, and gave an order to 10 of 11 that really have none. Its competing phases and elements may have used any of our builds. Put on one zero, their energies agreed within 0.13 meV per atom in nine of ten, but about one magnetic run in fifty ended in another state."}, "notes": ["The moments are spins alone, and a site's is that within a sphere whose radius is about 0.4 of its atom's shortest bond.", "The values with spin–orbit coupling rest on a further run, with no atom moved and the spins started along c. All the others leave it out.", "In our tests on five chlorides and bromides, the gap in r²SCAN with a U was up to 1.5 eV too narrow.", "With spin–orbit coupling a gap in r²SCAN+U+rVV10 is usually too narrow, so it needn't be nearer the real one than the gap without.", "With a U, an order of the d orbitals can distort a crystal far more than it really does."], "caution": "Some of these results are doubtful; see the notes after them.", "values": {"magnetic_order": "ferromagnetic", "kind_of_order_is_decided_in_this_method": false, "net_moment_μB_per_formula_unit": 2.0, "magnetisation_T": 0.053, "site_moments_μB": {"V": 1.99}, "with_spin_orbit": {"sizes_of_spin_moments_μB": {"V": 2.0}, "net_spin_moment_μB_per_formula_unit": 2.01}, "without_it_on_the_same_k_points": {"sizes_of_spin_moments_μB": {"V": 1.99}, "net_spin_moment_μB_per_formula_unit": 2.0}, "list_of_orders": [{"order": "spins opposed in none of the V–V pairs at 8.32 Å, none at 8.37 Å and all at 8.66 Å", "energy_meV_per_magnetic_atom": -0.2}, {"order": "spins opposed in all of the V–V pairs at 8.32 Å, half at 8.37 Å and half at 8.66 Å", "energy_meV_per_magnetic_atom": 0.0}, {"order": "parallel spins", "energy_meV_per_magnetic_atom": 0}, {"order": "spins opposed in none of the V–V pairs at 8.32 Å, all at 8.37 Å and none at 8.66 Å", "energy_meV_per_magnetic_atom": 0.3}]}, "structure": {"cell": {"a": 14.52, "b": 8.322, "c": 8.79, "beta": 124.53}, "sites": [["Cs", "4i", 0.2464, 0, 0.7476], ["K", "2a", 0, 0, 0], ["V", "2d", 0, 0.5, 0.5], ["I", "4i", 0.2742, 0, 0.2111], ["I", "8j", 0.0376, 0.2641, 0.3168]], "relaxed_in": "r²SCAN+U+rVV10 (U = 1 eV on V)", "starting_structure": "a calculated one from the Alexandria database"}, "ground_state": {"method": "r²SCAN+U+rVV10", "program": "dft", "energy_above_hull_meV_per_atom": 41}, "notes_on_the_results": {"notes": ["By their coarse meshes of k-points, the list's energies can be several meV off.", "The crystal's relaxation moved far from the starting structure.", "The crystal's relaxation began in space group Fm-3m with 10 atoms in the primitive cell, and didn't keep that symmetry.", "The magnetic order is undecided, since the lowest states are too close to rank with confidence. One of them has opposed spins and no net moment, and the values are for another. The spins lie 8.3 Å or more apart and hardly couple, so they would be paramagnetic at all but the lowest temperatures.", "No state is clearly lower than this one, of those found from six collinear starts. The list's distances and energies, per V, are from rougher runs with fewer k-points, on the structure relaxed from parallel spins. With the full k-points, and relaxed only where that promised a gain, the best other state lies 0.1 meV per V lower. That is so slight that parallel spins are shown by convention. In the rougher runs, an opposed order at +0.3 meV per V has a gap in r²SCAN+U+rVV10 that is 0.05 eV wider than parallel spins'. The list leaves out further states, from +0.3 up.", "The electrons with a U may settle in several states, and this is the lowest that a search found in this cell. The orbitals with a U have less symmetry than the starting structure, and the atoms were free to follow. A run that starts from free atoms' orbitals, with high parallel spins, ends instead in a metal. That lies 41 meV per atom above the lowest state that a search of the orbitals finds, with both on a starting guess that a learned potential had relaxed and DFT hadn't."]}}